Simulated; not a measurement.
{"property": "core-level binding energies and their shifts (XPS)", "surface": "amorphous SiO₂ with 4.1 OH per nm²", "species": "AlHMe2 (hydridodimethylaluminium), adsorbed whole. Its Al is bonded to 1 O of the surface.", "structure_from": "r²SCAN+rVV10 in our DFT code relaxed it, after a search with a learned potential. It's the lowest structure found in which the adsorbate stays whole, but the search also met a lower product of a reaction. In that functional it lies at -1.36 eV from the clean slab and the free adsorbate.", "series": ["Core levels after adsorption of compounds of Al on amorphous SiO₂ with 4.1 OH per nm², changing the ligands", "Core levels after adsorption of AlHMe2 on hydroxylated amorphous oxides, changing the oxide", "Core levels after adsorption of AlHMe2 on hydroxylated SiO₂, changing its form and face", "Core levels after adsorption of AlHMe2 on the metals, nitrides and oxides that meet in selective deposition, changing the surface"], "slab": "The slab was cut from a glass that the learned potential PET-MAD-S 1.6 quenched from the melt, and that r²SCAN+rVV10 relaxed to zero stress. Its lower part is held, and the cut bonds there are capped with H or OH. That potential chose which silanols to condense, and annealed the top, and r²SCAN+rVV10 then chose among several forms. Here its cell has 60 O, 29 Si, 19 H, Al and 2 C in all, on 1.45 nm², which makes 0.69 of the added species per nm². This is one patch of 1.5 nm² of one glass, whose sites differ from each other and from other patches'. It has strained small rings, and hollows about 5 Å deep. The clean face is metastable, as a rearranged form of a slab of 101 atoms lies about 1.6 eV lower in r²SCAN+rVV10.", "definition": "A binding energy is the energy that takes one electron out of that atom's core shell, with the other electrons relaxed and the nuclei held, as in the main line of an X-ray photoelectron spectrum (XPS). It counts from the clean face's vacuum level, with the substrate's own lines held where they are on the clean face, as spectra are aligned in practice. A measured spectrum counts from the sample's Fermi level, and so lies several eV lower, so it's the distances between the lines here, the substrate's included, that compare with one. A shift is this line less the other, so that a positive one is a higher binding energy. Its initial-state part is the change in the depth of the shell's Kohn–Sham level without a hole, and its final-state part is the rest, which is negative where the hole is better screened. Satellites, multiplets and vibrations are left out.", "method": "Plane-wave PAW DFT in VASP 6.6.1, in r²SCAN, HSE06 and PBEsol, all on that one structure, with a cutoff of 450 eV, real-space projectors, Gaussian smearing of 0.05 eV, the Γ point, and the Coulomb kernel cut off across the vacuum. The PAW files are O, Si_GW, H, Al_GW and C. Each energy is the difference of two self-consistent total energies, with and without the hole (ΔSCF). The hole is spherical and has no spin, and the rest of the core is frozen. The runs have no spin. The electron leaves the slab. Our own classical correction turns the thin slab, with a hole in every cell, into a thick solid with one hole. It treats the hole as a charge in a layered dielectric (after Komsa and Pasquarello, Phys. Rev. Lett. 110, 095505, 2013), whose permittivity is the slab's own answer to a field in r²SCAN. With a hole the bands' fillings are held, with few or no empty bands, so VASP's warnings of too few bands and of their order are expected. The energy is minimised until a step gains under 3 meV, or for at most 16 steps (twice, if those still gain over 30), in PBEsol from the ground state's orbitals, and then in each other functional from the last one's. That aims at the state which grows out of the ground state, though where the hole pulls an empty level down, electrons can drift into it. Charges are Bader's, from critic2, and count the hole's own. They're only a rough guide to a shift, since a hole makes its atom's basin swell, and the border between two atoms of one element moves easily. So a species' gain of Bader electrons overstates what the hole draws from the slab, most of all where its atom is bonded to the surface. A bond here is a distance within about 0.4 Å of the sum of two covalent radii.", "scale": "The calculation gives only differences, so each functional is made to match one measured line of each element, which no shift depends on: Al 2p3/2 at 72.7 eV from the Fermi level in aluminium (as given by Preobrajenski et al., 2021), with HSE06 made to match r²SCAN on AlCl3 gas instead; C 1s at 290.84 eV in CH4 gas (as given by Wang and Chong, 2025); O 1s at 539.9 eV in H2O gas (as given by Ozaki et al., 2016); Si 2p3/2 at 107.1 eV in SiH4 gas (our estimate from the 107.3 eV that Ozaki et al., 2016 give for Si 2p, which we take for the doublet's centre). ", "known_errors": "Our lab check was on OH, water and small molecules on oxides, half of them on TiO₂. r²SCAN missed 14 measured shifts between two lines of one element in one sample by 0.30 eV on average, or 11% of their mean size (HSE06 by 0.31 eV and PBEsol by 0.29 eV), and by 1.1 at most, and had the right sign in 14 of the 14 of 0.2 eV or more. It missed 4 distances between lines of unlike elements by 0.34 eV on average, or 0.16% (HSE06 by 0.26 eV and PBEsol by 0.53 eV), and by 0.5 at most. That met our own marks. It had no case like this one, with such a species on this sort of substrate, so these values' errors may be larger. The scale of Al is set in a metallic crystal, and carries over to other materials less well. On such scales r²SCAN's binding energies of gases were off from measurements by -0.1 to +0.1 eV for Sn, -1.2 to -0.3 eV for Ti, -1.1 to -0.3 eV for Cr, +0.3 to +0.4 eV for Fe and +0.2 to +0.9 eV for Co (at most 0.3%), and no other element was tested. A distance between such a line and another element's has that error too, and shifts between like compounds should be surer. On the molecules by which we chose the PAW files, r²SCAN's shifts differed on average from those of all-electron PySCF, whose whole core relaxes, by 0.15 eV for Al (6%; 6 molecules; 0.09 eV in the final-state part alone), 0.05 eV for C (1%; 10 molecules; 0.03 eV in the final-state part alone), 0.03 eV for O (2%; 8 molecules; 0.05 eV in the final-state part alone) and 0.18 eV for Si (7%; 6 molecules; 0.11 eV in the final-state part alone). In tests on a few insulators and semiconductors, a line moved by 0.03 eV on average and 0.16 at most with the holes twice as far apart, at the same coverage (21 holes, in PBEsol); by 0.03 eV on average and 0.10 at most with a thicker slab (9 holes, in PBEsol); by 0.01 eV on average and 0.08 at most with a finer k-mesh (15 holes, in PBEsol); by 0.03 eV on average and 0.13 at most with a cutoff of 600 eV and exact projectors (9 holes, in r²SCAN). Between our thin slabs of one compound, the distance of the substrate's own lines from each other varies by up to about 0.4 eV (0.7 in SrTiO₃). No shift of a surface species from a free molecule was checked against measurements, and such a one also has the error of the face's vacuum level. The lines are for this coverage, and include the field of the species in the other cells. In three PBEsol tests outside metals, a quarter of the coverage moved a line by 0.14 to 0.37 eV, or 14 to 27% of the species' change to the vacuum level. A line also depends on its structure: bonds 0.02 Å shorter moved one molecule's Hf 4f by 0.22 eV.", "substrate": {"about": "Its own lines are of a hole on one atom near the clean slab's middle, which is only 5 Å under its outermost atoms, moved by their initial-state shifts to the mean of that element's atoms there.", "binding_energy_eV": {"Si 2p3/2": {"r²SCAN": 108.86, "HSE06": 108.91, "PBEsol": 108.59}, "O 1s": {"r²SCAN": 538.2, "HSE06": 538.17, "PBEsol": 538.16}}, "standard_deviation_of_those_atoms'_levels_in_r²SCAN_eV": {"Si": 0.18, "O": 0.16}, "electronic_permittivity_in_the_slab's_middle_in_r²SCAN": 2.3, "change_of_the_vacuum_level_from_the_clean_face's_in_r²SCAN_eV": 0.47}, "lines": [{"line": "Al 2p3/2", "atom": "Al1", "which_is": "Al in AlHMe2, bonded to H and 2 C, and to O of the surface", "atoms_like_it_with_itself": 1, "bond_lengths_ang": {"H": [1.65], "C": [1.95, 1.96], "surface O": [1.97]}, "height_over_the_clean_face's_outermost_heavy_atom_ang": 1.6, "binding_energy_eV": {"r²SCAN": 78.17, "HSE06": 78.12, "PBEsol": 78.09}, "shifts": [{"from": "free AlHMe2's Al bonded to H and 2 C", "eV": {"r²SCAN": -1.63, "HSE06": -1.64, "PBEsol": -1.69}, "initial-state_part_in_r²SCAN_eV": -0.69, "final-state_part_in_r²SCAN_eV": -0.94}], "in_r²SCAN": {"bader_charge_without_and_with_the_hole_e": [2.29, 2.36], "species'_gain_of_bader_electrons_with_the_hole": 0.15, "correction_for_the_hole's_images_already_included_eV": 2.55}}, {"line": "C 1s", "atom": "C2", "which_is": "C in AlHMe2, bonded to 3 H and Al", "atoms_like_it_with_itself": 2, "bond_lengths_ang": {"H": [1.09, 1.09, 1.09], "Al": [1.95]}, "height_over_the_clean_face's_outermost_heavy_atom_ang": 2.8, "binding_energy_eV": {"r²SCAN": 288.35, "HSE06": 288.38, "PBEsol": 288.44}, "shifts": [{"from": "free AlHMe2's C bonded to 3 H and Al", "eV": {"r²SCAN": -1.31, "HSE06": -1.3, "PBEsol": -1.31}, "initial-state_part_in_r²SCAN_eV": -0.73, "final-state_part_in_r²SCAN_eV": -0.58}], "in_r²SCAN": {"bader_charge_without_and_with_the_hole_e": [-0.72, -1.37], "species'_gain_of_bader_electrons_with_the_hole": 0.07, "range_of_the_like_atoms'_initial-state_shifts_from_this_one_eV": [0.0, 0.07], "correction_for_the_hole's_images_already_included_eV": 2.65}}, {"line": "O 1s", "atom": "O3", "which_is": "surface O bonded to H and Si, and to Al of the species", "atoms_like_it_with_itself": 1, "bond_lengths_ang": {"H": [1.01], "Si": [1.64], "species Al": [1.97]}, "hydrogen_bonds": ["donated to O, 1.52 Å from the H"], "height_over_the_clean_face's_outermost_heavy_atom_ang": -0.1, "binding_energy_eV": {"r²SCAN": 538.89, "HSE06": 538.88, "PBEsol": 538.82}, "shifts": [{"from": "the substrate's own line", "eV": {"r²SCAN": 0.68, "HSE06": 0.71, "PBEsol": 0.66}, "initial-state_part_in_r²SCAN_eV": 0.49, "final-state_part_in_r²SCAN_eV": 0.19}], "in_r²SCAN": {"bader_charge_without_and_with_the_hole_e": [-1.57, -0.92], "correction_for_the_hole's_images_already_included_eV": 2.38}}], "agreement_of_the_functionals": {"shifts_whose_sign_they_agree_on": 3, "shifts_whose_sign_they_disagree_on": 0, "their_mean_span": "0.04 eV, or 3% of the shifts' mean size"}, "clean_face's_top_atoms'_binding_energies_in_r²SCAN_eV": ["O bonded to H and Si, 0.0 Å deep: 537.80", "O bonded to H and Si, 0.4 Å deep: 538.92", "O bonded to 2 Si, 2.8 Å deep: 538.15"], "structure": {"about": "In Å, with z along the outward normal. The atoms with lines are numbered, and the rest of the species and the slab's nearest atoms follow.", "cell_ang": [[12.048, 0.0, 0.0], [-0.184, 12.041, 0.0], [0.0, 0.0, 24.0]], "atoms": ["Al1 0.00 0.00 0.00", "C2 -0.58 1.44 1.19", "O3 -0.93 0.44 -1.68", "H 1.54 0.22 -0.56", "C -0.49 -1.87 0.29", "H -0.10 -2.56 -0.47", "H -1.57 -2.01 0.32", "H -0.11 -2.23 1.25", "H -0.04 1.40 2.15", "H -0.41 2.44 0.78", "H -1.64 1.37 1.43", "H -0.74 1.41 -1.90", "H 2.38 -0.90 -1.29", "Si -0.99 -0.54 -2.99", "O -0.03 2.73 -2.21", "O 2.76 -1.54 -1.94", "O -1.27 0.43 -4.28", "O -2.18 -1.60 -2.83", "O 0.34 -1.46 -3.05", "H 0.87 2.59 -1.85", "H -0.19 -3.92 -3.16", "O -1.09 -4.12 -2.89", "H 3.42 2.49 -1.61", "O 2.67 3.00 -1.92", "Si 1.93 -1.69 -3.30"]}, "run_times": ["the ground state of a slab in VASP, in PBEsol and then r²SCAN and then HSE06, with its answer to a field (111 atoms): 1,498 s on 16 vCPUs (Intel Xeon).", "a core hole of a slab in VASP, in PBEsol and then r²SCAN and then HSE06, 3 runs (111 atoms): 558 to 599 s each on 16 vCPUs (AMD EPYC)."]}